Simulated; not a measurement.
{"series": "Permittivity and gap: Ruddlesden–Popper Ca₃Ti₂O₇, as a (001) film under biaxial strain", "what_changes": "the strain", "about": "These values are gathered from the members' own records, and the series may have further members that aren't given here. A pair of members is compared in the methods that have both. The methods disagree on it if two put it in opposite orders, each by more than any stated margin, and it's otherwise too close to tell if one is within that margin. Signs are counted likewise. A percentage is null where the mean size is within the margin. Agreement between methods doesn't show that they're right.", "quantities": [{"quantity": "1000 over the static permittivity normal to the film", "methods_and_checks": ["DFT in VASP at 0 K, in small ordered cells, from structures that the learned potential PET-MAD proposed. Each functional has its own relaxations. A ferroelectric cell's permittivity is that of one frozen domain. So a dopant or strain that makes it more polar can lower it here, and yet raise it at room temperature, by bringing the Curie point nearer. No such permittivity has a check against measurements. Of the checks against measurements that bear on such cells, r²SCAN+rVV10 passed 2 and missed 3, as the members' records say."], "members": [{"member": "−2%", "note": "By formal charges, its ions' shifts give a polarisation in µC/cm² of 5.2 in r²SCAN+rVV10, 7.3 in PBEsol and 6.8 in the LDA. Its own record lists a doubt.", "r²SCAN+rVV10": 34.2, "PBEsol": 32.6, "LDA": 35.8}, {"member": "0%", "note": "By formal charges, its ions' shifts give a polarisation in µC/cm² of 10.5 in r²SCAN+rVV10, 13.6 in PBEsol and 11.9 in the LDA. Its own record lists a doubt.", "r²SCAN+rVV10": 38.6, "PBEsol": 37.4, "LDA": 40.4}, {"member": "+2%", "note": "By formal charges, its ions' shifts give a polarisation in µC/cm² of 21.2 in r²SCAN+rVV10, 24.1 in PBEsol and 21 in the LDA. Its own record lists a doubt.", "r²SCAN+rVV10": 44.1, "PBEsol": 43.1, "LDA": 45.5}], "agreement": {"margin": 0.5, "all methods": {"on_each_member's_sign": {"agree": 3, "disagree": 0}, "on_each_pair's_order": {"agree": 3, "disagree": 0}}, "PBEsol against r²SCAN+rVV10": {"on_each_member's_sign": {"agree": 3, "disagree": 0}, "on_each_pair's_order": {"agree": 3, "disagree": 0}, "mean_difference": -1.27, "mean_absolute_difference_as_percent_of_the_mean_size": 3.3, "mean_absolute_difference_in_changes_between_members_as_percent_of_their_mean_size": 6.1}, "LDA against r²SCAN+rVV10": {"on_each_member's_sign": {"agree": 3, "disagree": 0}, "on_each_pair's_order": {"agree": 3, "disagree": 0}, "mean_difference": 1.6, "mean_absolute_difference_as_percent_of_the_mean_size": 4.1, "mean_absolute_difference_in_changes_between_members_as_percent_of_their_mean_size": 4.0}}}, {"quantity": "1000 over the mean static permittivity", "methods_and_checks": ["DFT in VASP at 0 K, in small ordered cells, from structures that the learned potential PET-MAD proposed. Each functional has its own relaxations. A ferroelectric cell's permittivity is that of one frozen domain. So a dopant or strain that makes it more polar can lower it here, and yet raise it at room temperature, by bringing the Curie point nearer. No such permittivity has a check against measurements. Of the checks against measurements that bear on such cells, r²SCAN+rVV10 passed 2 and missed 3, as the members' records say."], "members": [{"member": "−2%", "note": "By formal charges, its ions' shifts give a polarisation in µC/cm² of 5.2 in r²SCAN+rVV10, 7.3 in PBEsol and 6.8 in the LDA. Its own record lists a doubt.", "r²SCAN+rVV10": 16.7, "PBEsol": 15.4, "LDA": 18.8}, {"member": "0%", "note": "By formal charges, its ions' shifts give a polarisation in µC/cm² of 10.5 in r²SCAN+rVV10, 13.6 in PBEsol and 11.9 in the LDA. Its own record lists a doubt.", "r²SCAN+rVV10": 13.4, "PBEsol": 13.4, "LDA": 16.3}, {"member": "+2%", "note": "By formal charges, its ions' shifts give a polarisation in µC/cm² of 21.2 in r²SCAN+rVV10, 24.1 in PBEsol and 21 in the LDA. Its own record lists a doubt.", "r²SCAN+rVV10": 19.4, "PBEsol": 22.0, "LDA": 19.8}], "agreement": {"margin": 0.4, "all methods": {"on_each_member's_sign": {"agree": 3, "disagree": 0}, "on_each_pair's_order": {"agree": 3, "disagree": 0}}, "PBEsol against r²SCAN+rVV10": {"on_each_member's_sign": {"agree": 3, "disagree": 0}, "on_each_pair's_order": {"agree": 3, "disagree": 0}, "mean_difference": 0.433, "mean_absolute_difference_as_percent_of_the_mean_size": 7.9, "mean_absolute_difference_in_changes_between_members_as_percent_of_their_mean_size": 65.0}, "LDA against r²SCAN+rVV10": {"on_each_member's_sign": {"agree": 3, "disagree": 0}, "on_each_pair's_order": {"agree": 3, "disagree": 0}, "mean_difference": 1.8, "mean_absolute_difference_as_percent_of_the_mean_size": 10.9, "mean_absolute_difference_in_changes_between_members_as_percent_of_their_mean_size": 41.7}}}, {"quantity": "the permittivity between fields of ±1 MV/cm normal to the film", "methods_and_checks": ["DFT in VASP at 0 K, in small ordered cells, from structures that the learned potential PET-MAD proposed. Each functional has its own relaxations. Of the checks against measurements that bear on such cells, r²SCAN+rVV10 passed none and missed 1, as the members' records say."], "members": [{"member": "−2%", "note": "Its own record lists a doubt.", "r²SCAN+rVV10": 29.3, "PBEsol": 30.7, "LDA": 28.0}, {"member": "0%", "note": "Its own record lists a doubt.", "r²SCAN+rVV10": 25.9, "PBEsol": 26.8, "LDA": 24.8}, {"member": "+2%", "note": "Its own record lists a doubt.", "r²SCAN+rVV10": 22.7, "PBEsol": 23.2, "LDA": 22.0}], "agreement": {"margin": 0.8, "all methods": {"on_each_member's_sign": {"agree": 3, "disagree": 0}, "on_each_pair's_order": {"agree": 3, "disagree": 0}}, "PBEsol against r²SCAN+rVV10": {"on_each_member's_sign": {"agree": 3, "disagree": 0}, "on_each_pair's_order": {"agree": 3, "disagree": 0}, "mean_difference": 0.933, "mean_absolute_difference_as_percent_of_the_mean_size": 3.6, "mean_absolute_difference_in_changes_between_members_as_percent_of_their_mean_size": 13.6}, "LDA against r²SCAN+rVV10": {"on_each_member's_sign": {"agree": 3, "disagree": 0}, "on_each_pair's_order": {"agree": 3, "disagree": 0}, "mean_difference": -1.03, "mean_absolute_difference_as_percent_of_the_mean_size": 4.0, "mean_absolute_difference_in_changes_between_members_as_percent_of_their_mean_size": 9.1}}}, {"quantity": "the gap, in eV", "methods_and_checks": ["DFT in VASP at 0 K, in small ordered cells, from structures that the learned potential PET-MAD proposed. Each functional has its own relaxations, but for the hybrids and any G₀W₀, which are on the r²SCAN+rVV10 structures. Of the checks against measurements that bear on such cells, HSE06 passed 1 and missed none, as the members' records say."], "members": [{"member": "−2%", "note": "Its own record lists a doubt.", "r²SCAN+rVV10": 2.99, "PBEsol": 2.57, "LDA": 2.56, "HSE06": 4.16, "dielectric-dependent hybrid": 4.26}, {"member": "0%", "note": "Its own record lists a doubt.", "r²SCAN+rVV10": 2.91, "PBEsol": 2.54, "LDA": 2.52, "HSE06": 4.1, "dielectric-dependent hybrid": 4.22}, {"member": "+2%", "note": "Its own record lists a doubt.", "r²SCAN+rVV10": 2.95, "PBEsol": 2.63, "LDA": 2.55, "HSE06": 4.15, "dielectric-dependent hybrid": 4.34}], "agreement": {"margin": 0.02, "all methods": {"on_each_member's_sign": {"agree": 3, "disagree": 0}, "on_each_pair's_order": {"agree": 2, "disagree": 1}}, "PBEsol against r²SCAN+rVV10": {"on_each_member's_sign": {"agree": 3, "disagree": 0}, "on_each_pair's_order": {"agree": 2, "disagree": 1}, "mean_difference": -0.37, "mean_absolute_difference_as_percent_of_the_mean_size": 12.5, "mean_absolute_difference_in_changes_between_members_as_percent_of_their_mean_size": 125.0}, "LDA against r²SCAN+rVV10": {"on_each_member's_sign": {"agree": 3, "disagree": 0}, "on_each_pair's_order": {"agree": 2, "disagree": 0, "too_close_to_tell": 1}, "mean_difference": -0.407, "mean_absolute_difference_as_percent_of_the_mean_size": 13.8, "mean_absolute_difference_in_changes_between_members_as_percent_of_their_mean_size": 50.0}, "HSE06 against r²SCAN+rVV10": {"on_each_member's_sign": {"agree": 3, "disagree": 0}, "on_each_pair's_order": {"agree": 2, "disagree": 0, "too_close_to_tell": 1}, "mean_difference": 1.19, "mean_absolute_difference_as_percent_of_the_mean_size": 40.2, "mean_absolute_difference_in_changes_between_members_as_percent_of_their_mean_size": 37.5}, "dielectric-dependent hybrid against r²SCAN+rVV10": {"on_each_member's_sign": {"agree": 3, "disagree": 0}, "on_each_pair's_order": {"agree": 2, "disagree": 1}, "mean_difference": 1.32, "mean_absolute_difference_as_percent_of_the_mean_size": 44.9, "mean_absolute_difference_in_changes_between_members_as_percent_of_their_mean_size": 150.0}}}]}